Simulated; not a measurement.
{"formula": "Zr3C2N", "space_group": "C2/c", "property": "plasma frequency and Fermi velocity", "method": {"name": "r²SCAN", "program": "The DFT code and BoltzTraP2 26.3.1", "known_error": "In our tests on 28 metals, its plasma frequencies missed the measured ones by 13% in the median and were mostly too high, most of all in the magnets Fe and FeSn, at 1.7 and 2.6 times the measured."}, "notes": ["BoltzTraP2 interpolated the bands from 433 irreducible k-points. The sums over the Fermi surface are at 300 K, without spin–orbit coupling. The plasma frequency is Drude's, unscreened. All electrons are taken to have one mean free path λ, which isn't calculated. Correlations that make electrons heavier are left out."], "values": {"plasma_frequency_eV": 5.2, "rms_fermi_velocity_1e5_m_per_s": 8.11, "resistivity_times_mean_free_path_1e-16_ohm_m2": 15.1, "lowest_plasma_frequency_eV": 4.97, "highest_plasma_frequency_eV": 5.31, "resistivity_times_mean_free_path_along_best_axis_1e-16_ohm_m2": 14.3, "resistivity_times_mean_free_path_along_worst_axis_1e-16_ohm_m2": 16.4}, "structure": {"cell": {"a": 5.722, "b": 9.904, "c": 5.723, "beta": 109.52}, "sites": [["Zr", "4c", 0.25, 0.25, 0], ["Zr", "8f", 0.249, 0.0837, 0.5009], ["C", "4e", 0, 0.2498, 0.25], ["C", "4e", 0, 0.9164, 0.25], ["N", "4e", 0, 0.5843, 0.25]], "relaxed_in": "r²SCAN", "starting_structure": "a calculated one from the Alexandria database"}, "ground_state": {"method": "r²SCAN", "program": "dft", "energy_above_hull_meV_per_atom": 0, "magnetic_order": "none"}, "notes_on_the_results": {"notes": ["The plasma frequency is 5.31 eV along b, 5.30 at 5° from [10−1] and 4.97 at 5° from [101], with a root mean square of 5.20. On their own k-mesh, these sums have 0.20 states per eV and atom at the Fermi level.", "The resistivity times λ is 14.3 × 10⁻¹⁶ Ω m² at 9° from [10−1], 14.6 along b and 16.4 at 9° from [101], with a harmonic mean of 15.1."]}, "run_times": {"this_property": ["r²SCAN single point with band energies, 3 runs (12 atoms, 288 k-points): from 11 s (bands at 150 k-points) to 22 s (bands at 433 k-points) on 16 vCPUs (AMD EPYC), summing to 47 s.", "BoltzTraP2, band interpolation and Boltzmann transport, 2 runs (12 atoms, 4 bands): 6 s (150 irreducible k-points) and 6 s (433 irreducible k-points) on 4 vCPUs (AMD EPYC).", "Together these used 13 vCPU-minutes."]}}